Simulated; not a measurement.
{"formula": "C12H16O3S", "space_group": "P2_1", "property": "spin–orbit splittings at the band edges", "method": {"name": "r²SCAN with spin–orbit coupling", "program": "dft", "known_error": "In our tests on 11 semiconductors with no atom heavier than tellurium, r²SCAN's split-off energies were typically 5% under the measured ones (in Carrier and Wei, arXiv:cond-mat/0403409), while its gaps are usually too narrow, and its spin splittings have had only one test against measurement (Sakano et al., arXiv:1205.3005)."}, "notes": ["The bands, and so the gap, were made self-consistent with spin–orbit coupling, with no atom moved.", "Coordinates of k are in the reciprocal axes of the conventional cell.", "The remaining notes are on the crystal's structure and ground state.", "In a crystal of molecules, the gap in r²SCAN+rVV10 was typically 35 to 45% narrower than by G₀W₀ in our tests."], "structure": {"cell": {"a": 7.754, "b": 5.62, "c": 12.993, "beta": 100.46}, "sites": [["C", "2a", 0.0152, 0, 0.4062], ["C", "2a", 0.0785, 0.4233, 0.3091], ["C", "2a", 0.0925, 0.8438, 0.6948], ["C", "2a", 0.1252, 0.633, 0.6462], ["C", "2a", 0.1576, 0.9515, 0.1425], ["C", "2a", 0.1881, 0.0755, 0.4105], ["C", "2a", 0.2176, 0.2889, 0.361], ["C", "2a", 0.2448, 0.9686, 0.8928], ["C", "2a", 0.2795, 0.6811, 0.0422], ["C", "2a", 0.2827, 0.7131, 0.9268], ["C", "2a", 0.3395, 0.9318, 0.4665], ["C", "2a", 0.3473, 0.9041, 0.1902], ["H", "2a", -0.01, 0.8343, 0.4438], ["H", "2a", 0.1033, 0.5877, 0.2706], ["H", "2a", 0.0683, 0.9419, 0.1983], ["H", "2a", 0.1114, 0.0249, 0.8977], ["H", "2a", 0.1409, 0.1234, 0.1019], ["H", "2a", 0.1872, 0.5915, 0.8824], ["H", "2a", 0.2595, 0.5743, 0.6503], ["H", "2a", 0.2964, 0.4927, 0.0653], ["H", "2a", 0.3092, 0.7421, 0.4627], ["H", "2a", 0.3507, 0.3477, 0.3607], ["H", "2a", 0.3372, 0.0918, 0.9386], ["H", "2a", 0.3605, 0.7643, 0.2501], ["H", "2a", 0.3717, 0.9792, 0.5495], ["H", "2a", 0.4118, 0.6581, 0.9132], ["H", "2a", 0.4217, 0.0619, 0.2199], ["H", "2a", 0.457, 0.9618, 0.4329], ["O", "2a", 0.1177, 0.7605, 0.0689], ["O", "2a", 0.414, 0.8198, 0.1012], ["O", "2a", 0.4367, 0.9008, 0.7431], ["S", "2a", 0.2717, 0.0233, 0.759]], "relaxed_in": "r²SCAN+rVV10", "starting_structure": "a measured one from the Crystallography Open Database"}, "values": {"r²SCAN_gap_without_the_coupling_eV": 3.96, "r²SCAN_gap_with_the_coupling_eV": 3.96, "valence_top_at": "near k = (0.42, 0, −0.5)", "conduction_bottom_at": "near k = (0.16, 0.46, 0.08)", "valence_spin_splitting_meV": 0, "valence_spin_splitting_coefficient_α_eV_Å": "under 0.05", "conduction_spin_splitting_meV": 0}, "ground_state": {"method": "r²SCAN+rVV10", "program": "dft", "energy_above_hull_meV_per_atom": 191, "magnetic_order": "none"}, "notes_on_the_results": {"notes": ["Without the coupling, neither edge is a threefold level that lies clear of the other bands, so no split-off energy is given.", "Spins at the valence edge: the band's two branches lie within 1 meV of each other. Near the zone-boundary point k = (0.5, 0, −0.5) they have no splitting that is linear in k, or one with a coefficient under 0.05 eV Å. The fit gives about 0.006, which is too small to be resolved here.", "Spins at the conduction edge: the band's two branches lie within 1 meV of each other. The edge lies 0.149 Å⁻¹ from the zone-boundary point k = (0, 0.5, 0), where time reversal makes them meet, and 4.7 meV lower than the band there. That is more than the splitting, so the edge has been moved by something else, and no linear coefficient describes it.", "The remaining notes are on the crystal's structure and ground state.", "Its volume ends 6% smaller than in the measured structure from which it began. The calculation leaves out thermal and zero-point expansion."]}, "run_times": {"this_property": ["r²SCAN single point, 2 runs (64 atoms): 9 s (18 k-points) and 24 s (80 k-points) on 16 vCPUs (AMD EPYC).", "r²SCAN single point with band energies, 6 runs (64 atoms, 18 k-points): from 17 s (bands at 20 k-points) to 37 s (bands at 72 k-points) on 16 vCPUs (AMD EPYC), summing to 2.5 min.", "r²SCAN+SOC single point with band energies (64 atoms, 18 k-points, with a search for the band edges over many further k-points): 1.9 min on 16 vCPUs (AMD EPYC).", "Together these used 80 vCPU-minutes."]}}